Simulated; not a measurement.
{"formula": "Sb5O7F", "space_group": "C2/m", "property": "relaxed structure and formation energy", "method": {"name": "r²SCAN+rVV10", "program": "our DFT code", "known_error": "On crystals of molecules or chains in our tests, it missed measured formation enthalpies by 0.07 eV per atom and volumes by 3% on average. Its competing phases and elements may have used any of our builds. Put on one zero, their energies agreed within 0.13 meV per atom in nine of ten, but about one magnetic run in fifty ended in another state."}, "notes": ["The values with spin–orbit coupling rest on a further run, with no atom moved. All the others leave it out. In our tests on six compounds, our DFT code and VASP differed by 0.01 eV per atom on average in the coupling's effect on the formation energy.", "The hull is built from a list of measured and predicted phases of these elements, in the same method. Most of those were relaxed by a learned potential and then loosely by DFT, which in a few left the potential's cell as it was.", "A label such as Sb1 counts that element's sites, in the structure's order.", "The formation energy is relative to rhombohedral Sb, O₂ molecules and F₂ molecules.", "The gap in r²SCAN+rVV10 is typically 20 to 30% too narrow, by our tests."], "values": {"formation_energy_eV_per_atom": -1.47, "energy_above_hull_meV_per_atom": 93, "cohesive_energy_eV_per_atom": 4.15, "band_gap_eV": 2.95, "gap_is_direct": false, "least_direct_gap_eV": 3.04, "density_g_per_cm3": 5.55, "volume_Å3_per_atom": 17.03, "magnetic_order": "none", "formation_energy_with_spin_orbit_eV_per_atom": -1.456, "band_gap_with_spin_orbit_eV": 2.94, "least_direct_gap_with_spin_orbit_eV": 3.03, "dimensions_of_bonding": 1, "is_polar": false, "nearest_neighbours_Å": {"Sb–O": 1.95, "Sb–F": 2.11}, "neighbours": {"Sb1": "4 O (1 at 1.97, 1 at 2.01 and 2 at 2.14 Å) [SbO₄, all to one side, with angles of 73, 93, 97 and 146°]", "Sb2 and Sb5": "4 O at 1.95 to 2.22 Å [SbO₄, all to one side, with angles of 71 to 137°]", "Sb3": "7 O (1 at 1.97, 3 at 2.22 to 2.29 and 3 at 2.73 to 2.81 Å) [1 more O at 3.35 Å]", "Sb4": "4 O (1 at 2.06, 2 at 2.16 and 1 at 2.19 Å) and 1 F at 2.11 Å", "O1": "4 Sb (1 at 1.97, 1 at 2.03 and 2 at 2.81 Å, the nearest two 117° apart)", "O2": "4 Sb (1 at 2.01, 2 at 2.19 and 1 at 2.73 Å)", "O3 and O7": "3 Sb at 1.99 to 2.16 Å", "O4": "2 Sb at 1.97 and 2.06 Å (112° apart)", "O5": "3 Sb (1 at 1.95 and 2 at 2.22 Å)", "O6": "4 Sb (1 at 2.19, 2 at 2.22 and 1 at 2.29 Å)", "F": "1 Sb at 2.11 Å"}, "shortest_distances_of_other_pairs_Å": {"Sb–Sb": 3.35}, "lowest_mixture_of_other_formulas": [{"formula": "Sb2O3", "space_group": "Pccn", "share_of_atoms": 0.769, "formation_energy_eV_per_atom": -1.449, "structure_is_from": "the Materials Project"}, {"formula": "SbOF", "space_group": "Pnma", "share_of_atoms": 0.231, "formation_energy_eV_per_atom": -1.944, "structure_is_from": "the Materials Project"}], "energy_above_that_mixture_meV_per_atom": 93}, "structure": {"cell": {"a": 19.964, "b": 4.08, "c": 11.65, "beta": 111.08}, "sites": [["Sb", "4i", 0.056, 0, 0.4193], ["Sb", "4i", 0.0707, 0, 0.1357], ["Sb", "4i", 0.2809, 0, 0.6607], ["Sb", "4i", 0.3277, 0, 0.967], ["Sb", "4i", 0.3585, 0, 0.3416], ["O", "4i", 0.1188, 0, 0.3218], ["O", "4i", 0.1346, 0, 0.5858], ["O", "4i", 0.1505, 0, 0.0708], ["O", "4i", 0.2456, 0, 0.7986], ["O", "4i", 0.2664, 0, 0.3648], ["O", "4i", 0.3823, 0, 0.8336], ["O", "4i", 0.4213, 0, 0.5266], ["F", "4i", 0.4387, 0, 0.0711]], "relaxed_in": "r²SCAN+rVV10", "before_relaxation": {"source": "a calculated one from the Alexandria database", "space_group": "P-1", "cell": {"a": 4.152, "b": 10.714, "c": 12.548, "alpha": 111.85, "beta": 91.47, "gamma": 101.17}, "sites": [["Sb", "2i", 0.0376, 0.1276, 0.1389], ["Sb", "2i", 0.0593, 0.1172, 0.4213], ["Sb", "2i", 0.2679, 0.5873, 0.6567], ["Sb", "2i", 0.3269, 0.6925, 0.3578], ["Sb", "2i", 0.3562, 0.6697, 0.9452], ["O", "2i", 0.0948, 0.2234, 0.3171], ["O", "2i", 0.1294, 0.2867, 0.0866], ["O", "2i", 0.1547, 0.2784, 0.5751], ["O", "2i", 0.2405, 0.5208, 0.3897], ["O", "2i", 0.2613, 0.5116, 0.7794], ["O", "2i", 0.397, 0.783, 0.8317], ["O", "2i", 0.4103, 0.8342, 0.5298], ["F", "2i", 0.4586, 0.8801, 0.0623]]}}, "notes_on_the_results": {"notes": ["DFT reaches this structure both by itself and after a learned potential has taken the relaxation's first steps. No distortion of lower symmetry was looked for, except any that an order of spins or orbitals brings, so the crystal may be unstable against one.", "The crystal's relaxation began in space group P-1 with 26 atoms in the primitive cell, and ended within 0.03 Å of the higher symmetry of space group C2/m.", "Through its 4 to 7 O and 0 to 1 F, each Sb shares edges with 2 to 7 Sb, and corners with 2 to 6 Sb.", "The strongest bonds, judged by their lengths, form chains, and the shortest contact between those is Sb–F at 3.20 Å.", "Another structure of this formula, one from the Materials Project in space group P2_1/c, lies 13 meV per atom below the crystal. That structure has a formation energy of −1.483 eV per atom and 18.3 Å³ per atom, and is listed with 52 atoms in its primitive cell. On its own mesh of k-points, that structure's gap is 3.0 eV in r²SCAN+rVV10.", "The Sb₂O₃ in the mixture lies 4 meV per atom below its usual form, which is in space group Fd-3m (COD 9007609).", "No moments survive from a start with parallel spins.", "The band gap is indirect, from a point near k = (0, 0.26, 0.49) to Γ. The least direct gap lies at Γ. Here k is in the reciprocal axes of the conventional cell."]}, "run_times": {"relaxation_and_ground_state": ["The learned potential PET-MAD, first guess at the structure, which DFT may not use (26 atoms): 19 s on 4 vCPUs (AMD EPYC).", "Our DFT code, r²SCAN+rVV10 single point, 2 runs (26 atoms, 24 k-points, spin-polarised): 18 to 19 s each on 16 vCPUs (Intel Xeon).", "Our DFT code, r²SCAN+rVV10 single point (26 atoms, 16 k-points): 25 s on 4 vCPUs (Intel Xeon).", "Our DFT code, r²SCAN+rVV10 relaxation, 5 runs (26 atoms): from 14 s (24 k-points, 2 steps) to 48 s (24 k-points, 12 steps) on 16 vCPUs (Intel Xeon), summing to 2.5 min.", "Our DFT code, r²SCAN+rVV10 single point with band energies, 2 runs (26 atoms, 24 k-points): 39 s (bands at 61 k-points) and 77 s (bands at 106 k-points) on 16 vCPUs (Intel Xeon).", "Our DFT code, r²SCAN+rVV10+SOC single point with band energies (26 atoms, 16 k-points, bands at 12 k-points): 21 s on 16 vCPUs (Intel Xeon).", "Together these used 89 vCPU-minutes."]}}